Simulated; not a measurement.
{"formula": "C8H11NO7", "space_group": "P-1", "property": "surface energy and band edges", "of": {"face": "(1 -1 0)", "termination": "HO, with O at 0.41 Å beneath it as cut"}, "method": {"name": "r²SCAN+rVV10 on a slab, with HSE06 for the band edges that are marked so", "program": "dft", "known_error": "In our tests on ten faces, ionisation energies were on average 0.4 eV off in HSE06 and 0.8 in r²SCAN, and up to 1.1 and 1.7 too low (MgO), and seven faces' affinities 0.3 and 0.4 eV off on average, and up to 0.9 and 1.2; the surface energy is untested."}, "notes": ["Layers, chains or molecules can stay where the learned potential left them, with forces under the limit, so the outer atoms' moves are unsure.", "The cut isn't flat, but goes round some atoms.", "The cut breaks only hydrogen bonds, 2.7 H···O (2.22 Å) per nm², for the two new faces together.", "The slab is bare and stoichiometric. A learned potential (PET-OMat) chose its cut and starting positions, from which r²SCAN+rVV10 relaxed it, with its middle held. A reconstruction may have been missed.", "The remaining notes are on the crystal's structure and ground state.", "The gap in r²SCAN+rVV10 is typically 20 to 30% too narrow, by our tests."], "structure": {"cell": {"a": 6.582, "b": 8.942, "c": 9.278, "alpha": 100.55, "beta": 109.94, "gamma": 112.3}, "sites": [["C", "2i", 0.0403, 0.2101, 0.3066], ["C", "2i", 0.175, 0.3838, 0.4347], ["C", "2i", 0.1869, 0.5286, 0.395], ["C", "2i", 0.2908, 0.4024, 0.6004], ["C", "2i", 0.3095, 0.6914, 0.5167], ["C", "2i", 0.4136, 0.5642, 0.7219], ["C", "2i", 0.4265, 0.7096, 0.6826], ["C", "2i", 0.4343, 0.1168, 0.1861], ["H", "2i", 0.0861, 0.238, 0.7687], ["H", "2i", 0.1008, 0.5144, 0.2673], ["H", "2i", 0.1284, 0.8157, 0.165], ["H", "2i", 0.123, 0.3844, 0.9327], ["H", "2i", 0.1511, 0.2063, 0.9456], ["H", "2i", 0.1805, 0.9315, 0.9255], ["H", "2i", 0.1931, 0.1626, 0.5396], ["H", "2i", 0.3005, 0.7067, 0.0042], ["H", "2i", 0.4075, 0.9289, 0.5782], ["H", "2i", 0.4387, 0.6815, 0.1607], ["H", "2i", 0.4979, 0.5772, 0.8492], ["O", "2i", 0.0421, 0.0824, 0.3404], ["O", "2i", 0.0808, 0.8004, 0.843], ["O", "2i", 0.2828, 0.2641, 0.6448], ["O", "2i", 0.2991, 0.6191, 0.0519], ["O", "2i", 0.3112, 0.8269, 0.4726], ["O", "2i", 0.3126, 0.1032, 0.0399], ["O", "2i", 0.4391, 0.9893, 0.224], ["N", "2i", 0.0574, 0.2549, 0.8709]], "relaxed_in": "r²SCAN+rVV10", "starting_structure": "a measured one from the Crystallography Open Database", "slab": {"atoms": 162, "thickness_A": 18.0, "surface_cell": {"a": 8.87, "b": 9.63, "gamma": 60.1}}}, "values": {"surface_energy_J_per_m2": 0.18, "ionisation_energy_eV": 5.91, "electron_affinity_eV": 3.96, "ionisation_energy_hse06_eV": 6.34, "electron_affinity_hse06_eV": 3.64, "gap_at_face_eV": 1.95, "tensile_surface_stress_averaged_over_directions_N_per_m": 0.0, "outer_atoms_move_out_from_slab_middle_A": {"H": -0.12, "O": -0.07}}, "ground_state": {"method": "r²SCAN+rVV10", "program": "dft", "energy_above_hull_meV_per_atom": 108, "magnetic_order": "none"}, "run_times": {"this_property": ["The learned potential PET-OMat, first guess at the structure, which DFT may not use (54 atoms): 27 s on 4 vCPUs (Intel Xeon).", "The learned potential PET-OMat, screening and relaxations of candidate slabs, 4 runs: from 6.9 min (at most 128 atoms, 1 face) to 22 min (at most 200 atoms, 7 faces) on 16 vCPUs, summing to 48 min.", "r²SCAN+rVV10 relaxation in a fixed cell, 8 runs (cell with vacuum): from 20 s (108 atoms, 4 k-points, 10 steps) to 96 s (162 atoms, 4 k-points, 11 steps) on 16 vCPUs, summing to 7.9 min.", "r²SCAN+rVV10 single point, 15 runs: from 6 s (54 atoms, 45 k-points) to 58 s (162 atoms, 9 k-points, cell with vacuum) on 16 vCPUs, summing to 6.5 min.", "r²SCAN+rVV10 single point with band energies, 5 runs: from 7 s (54 atoms, 24 k-points, bands at 1 k-point) to 1.7 min (162 atoms, 9 k-points, bands at 17 k-points, cell with vacuum) on 16 vCPUs, summing to 4.4 min.", "HSE06 single point with band energies (54 atoms, 24 k-points, bands at 1 k-point): 23 s on 32 vCPUs (Intel Xeon).", "HSE06 single point, 4 runs (108 atoms, 4 k-points, cell with vacuum): 43 s to 1.9 min each on 16 vCPUs, summing to 4.7 min.", "Together these used 19 vCPU-hours.", "These runs were for 4 cuts of its faces together."]}}